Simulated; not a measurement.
{"formula": "Cu2FeGeSe4", "space_group": "I-42m", "property": "vacancy", "of": {"defect": "Cu vacancy", "charge": 0}, "method": {"name": "r²SCAN supercell, relaxed in a fixed cell", "program": "dft", "known_error": "In 25 pure metals the vacancy's energy was 0.3 eV from the measured one on average and up to 1.1 eV off, and five vacancies other than O's in compounds with a gap were 0.2 to 1.1 eV too low; no alloy or metallic compound was checked, and of magnetic compounds only two oxides, whose O vacancies were 0.3 and 0.9 eV too high."}, "notes": ["It is in an antiferromagnetic supercell of 64 atoms that repeats every 11.2 Å.", "In the compound the chemical potential of Cu is at most its element's, and wherever it is lower, the vacancy costs less by as much.", "This functional tends to spread holes that may really be localised, with a distortion and a deep level, and no starting structure was made to localise a single one.", "Only the neutral defect was calculated, though in a crystal with a gap a charged one may cost less.", "The remaining notes are on the crystal's structure and ground state.", "r²SCAN can choose the wrong magnetic order, or give one to a crystal that really has none."], "caution": "Some of these results are doubtful; see the notes after them.", "structure": {"cell": {"a": 5.611, "c": 11.005}, "sites": [["Cu", "4d", 0, 0.5, 0.25], ["Fe", "2a", 0, 0, 0], ["Ge", "2b", 0, 0, 0.5], ["Se", "8i", 0.2519, 0.2519, 0.128]], "relaxed_in": "r²SCAN", "starting_structure": "a calculated one from the Materials Project"}, "values": {"formation_energy_with_its_atom_put_in_its_element_eV": 0.36, "the_same_with_no_atom_moved_eV": 0.54, "element_as": "fcc Cu (space group Fm-3m)", "change_of_net_moment_muB": null}, "ground_state": {"method": "r²SCAN", "program": "dft", "energy_above_hull_meV_per_atom": 13, "magnetic_order": "antiferromagnetic"}, "notes_on_the_results": {"notes": ["Relaxing moves the nearest atoms: 4 Se by 0.10 Å inwards.", "It has a net moment of 0.18 μB. This cell's electrons don't divide between the spins in whole numbers, as a lone defect's would, so its moment is unsure. The crystal's gap in r²SCAN is 0.54 eV, and the vacancy leaves 1.0 holes in the valence band or near it. Electrons or holes crowd the band of so small a cell, and an estimate of that, 0.13 eV, has been taken off the energy. Even so, the vacancy's energy can lie 0.5 eV from a lone one's.", "A learned potential (PET-OMat) gave DFT its first guess, and found no other low minimum by pushing the atoms around this vacancy.", "The remaining notes are on the crystal's structure and ground state.", "Without a U, the gap in r²SCAN of a compound with moments on an open d shell can be several times too narrow."]}, "run_times": {"this_property": ["The learned potential PET-OMat, relaxations of a supercell with a vacancy (63 atoms, 1 defect position): 35 s on 16 vCPUs (AMD EPYC).", "r²SCAN relaxation in a fixed cell, 2 runs (6 k-points, spin-polarised): 83 s (64 atoms, 4 steps) and 1.9 min (63 atoms, 5 steps) on 16 vCPUs (AMD EPYC).", "r²SCAN single point, 4 runs (spin-polarised): from 30 s (16 atoms, 144 k-points) to 5.2 min (63 atoms, 36 k-points) on 16 vCPUs (AMD EPYC), summing to 8.5 min.", "r²SCAN single point (16 atoms, 24 k-points, spin-polarised): 37 s on 4 vCPUs (AMD EPYC).", "Together these used 3.4 vCPU-hours.", "Its runs, timed or not, include those on the perfect crystal, but not any shared ones behind its element's energy."]}}